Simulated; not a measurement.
{"formula": "BaNi2P4", "space_group": "I4/mmm", "property": "Raman spectrum", "method": {"name": "harmonic modes at Γ, from force constants by perturbation theory in r²SCAN", "program": "The DFT code, with our own scripts for the modes and their symmetries", "known_error": "In our tests on 8 metals, half of 23 measured Raman lines were met within 2.1%, but three were 13 to 15% off."}, "notes": ["Only a few kinds of bond are examined in naming a mode's motion, so it may also stretch others.", "The lines' areas aren't calculated.", "The k-points can move a metal's low modes far: in our tests a denser mesh raised one by half in one metal, and made a large imaginary one real in another.", "Wavevectors q are in the reciprocal axes of the conventional cell."], "caution": "Some of these results are doubtful; see the notes after them.", "values": {"lines_allowed_by_symmetry": 6, "strongest_line_cm-1": null, "strongest_line_percent_of_area": null, "strongest_line_efficiency_1e-9_per_cm_per_sr": null, "total_efficiency_1e-9_per_cm_per_sr": null, "lines": [{"frequency_cm-1": 68, "symmetry": "B1g", "kinetic_energy_and_motion": "Ni 88%"}, {"frequency_cm-1": 165, "symmetry": "Eg", "kinetic_energy_and_motion": "Ni 78%, P 22%"}, {"frequency_cm-1": 284, "symmetry": "Eg", "kinetic_energy_and_motion": "P 78%, Ni 22%; stretches Ni–P"}, {"frequency_cm-1": 340, "symmetry": "B2g", "kinetic_energy_and_motion": "P 100%; stretches P–P"}, {"frequency_cm-1": 367, "symmetry": "B1g", "kinetic_energy_and_motion": "P 88%; stretches Ni–P"}, {"frequency_cm-1": 460, "symmetry": "A1g", "kinetic_energy_and_motion": "P 100%; stretches P–P and Ni–P"}], "optical_modes_by_where_symmetry_allows_them": {"Raman": "A1g + 2B1g + B2g + 2Eg", "infrared": "2A2u + 3Eu", "neither Raman nor infrared": "A2g + B2u"}}, "structure": {"cell": {"a": 6.538, "c": 5.744}, "sites": [["Ba", "2a", 0, 0, 0], ["Ni", "4d", 0, 0.5, 0.25], ["P", "8j", 0.257, 0.5, 0]], "relaxed_in": "r²SCAN", "starting_structure": "a calculated one from the Materials Project"}, "ground_state": {"method": "r²SCAN", "program": "dft", "energy_above_hull_meV_per_atom": 0, "magnetic_order": "none"}, "notes_on_the_results": {"notes": ["In r²SCAN the crystal has no gap, so any laser would be in resonance.", "Its harmonic spectrum, by frozen waves, leaves it unsettled whether any mode is imaginary. The lowest came out at 13i cm⁻¹ at q = (1/8, 1/8, 0)."]}, "run_times": {"this_property": ["r²SCAN DFPT Γ-point phonons with their ground state (7 atoms, 9×9×9 k-mesh): 4.7 min on 16 vCPUs (AMD EPYC)."]}}